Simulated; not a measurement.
{"formula": "MgO", "crystal": "MgO", "space_group": "Fm-3m", "property": "how much a point defect lowers the lattice thermal conductivity", "of": {"defect": "As on Mg's site", "site": "4a (0, 0, 0)", "charge": 3, "unpaired_electrons": 0, "guest's_distance_from_that_site_in_r²SCAN_Å": 0.0, "masses_amu": {"As": 74.9, "Mg": 24.3}, "1e20_per_cm3_as_percent_of_the_atoms": 0.092}, "series": ["Defects on Mg's site in MgO, at a charge of +3, as scatterers of heat", "As on Mg's site in MgO, at each charge, as a scatterer of heat", "As on Mg's site in different crystals, at a charge of +3, as a scatterer of heat"], "method": {"programs": "VASP 6.6.1 for the forces, phono3py 4.13 for three-phonon scattering and the Boltzmann equation, FourPhonon 1.3 for four-phonon scattering, and our own scripts for the sum over the three lowest branches, isotope scattering (by Tamura's formula), relaxations, force constants and T-matrix", "steps": ["The defect's spin and starting structure were taken from a separate search of ours in VASP, among several structures. By that search's energies in r²SCAN, set against HSE06's band edges, this is its stable charge for Fermi levels from 0 to 2.44 eV above the valence-band top, in a gap of 6.54 eV.", "It was relaxed in r²SCAN in supercells of 64 and 216 sites, and from r²SCAN's structure in HSE06 and in PBEsol in 64, each at that method's own lattice constants, in a uniform background charge. Since one k-point can distort a defect in the small supercell, r²SCAN relaxed it there with 4 symmetric ones, and the force that one alone then leaves was taken out of the other two methods' relaxations. Its distances and stretching constants are given for the large supercell in r²SCAN, and for the small one in the other two.", "In each of those, force constants were calculated for the guest and its first neighbours, and for any far-moved or spin-bearing atoms and their neighbours, by moves of ±0.02 Å, with symmetry used for equivalent atoms. In r²SCAN's small supercell that was done for the nearest 19 atoms, out to about the second neighbours, and every method takes the outer ones' part from there. HSE06 and PBEsol take the change from the small supercell to the large one from r²SCAN. Further out, to about 8 Å, the change in the force constants comes from the defect's strain and the pure crystal's third-order constants.", "Each phonon's rate of scattering is the T-matrix's, which holds to all orders for one defect in an endless crystal (after Mingo and others, 2010). It's averaged over the defect's orientations, multiplied by the concentration, and added to the phonon's other rates. A rate that is given for a frequency is a weighted mean over the phonons within about 12% of it, each scaled to it as the fourth power (or within about 20% and as the square, for the pure crystal's). So near a sharp resonance it can be far from the rate at that very frequency. Mass and bonds interfere, so their separate parts don't add up to the whole. A resonance here is a frequency at which one scattering channel's phase shift rises through an odd multiple of π/2, where that channel scatters as strongly as it can. It may be sharp or very broad, and is counted only if the shift goes on by at least 0.1π before it falls back. The shifts are found with the crystal's spectrum smoothed over about 0.2% of its highest frequency, so a resonance that needs a sharper feature of that spectrum, such as a flat band's edge, isn't counted. In 200 tests on coarser grids of frequencies and wavevectors, 96% gave the same result within 3%. In the others the lowest resonance moved by up to 60%, or was found on only one grid.", "The pure crystal was relaxed in each method, at 0 K and with no thermal expansion. HSE06's was relaxed in r²SCAN with the hybrid's change in the forces and stress added, as found in a supercell of 64 atoms.", "Its harmonic force constants come from moving each atom by ±0.02 Å, in r²SCAN in a supercell of 216 atoms. HSE06's and PBEsol's are those, plus the method's own difference from r²SCAN in 64 atoms. Each supercell has one k-point, away from Γ, and a cutoff of 420 eV. The dipoles' long-range part has VASP's Born charges in PBEsol, and the electronic permittivity in r²SCAN from our DFT code. It's multiplied by 1.01 in HSE06 and 0.92 in PBEsol, as fitted to their distant force constants.", "Its third- and fourth-order constants were fitted to the forces in small, randomly shaken supercells, in r²SCAN and in PBEsol. HSE06 has no fit of its own. It takes r²SCAN's, with the third order multiplied by 0.98, the ratio of the two methods' cubic forces in one shaken supercell.", "The conductivity is the lattice's alone, with three-phonon, four-phonon and natural isotope scattering, and is a mean over directions unless one is named. Relaxation times were summed over a mesh of 29,791 wavevectors, except in the three lowest branches, which our own script summed over 6,000 distinct ones that crowd towards Γ. There the three- and four-phonon rates are interpolated, with the three-phonon ones near Γ calculated on meshes two and four times as fine. For longer waves than were calculated, both are taken to fall as the square of the frequency. What the full solution of the Boltzmann equation adds to the relaxation times' result was taken from a mesh of 9,261 wavevectors, and the tunnelling between branches was added."], "known_error": "This method missed our pass mark against measurements at 300 K. For 11 impurities that give few free carriers, r²SCAN's added thermal resistivity is typically off by a factor of 1.6, either way, where the mark was 1.5. The worst three are off by 2.5 to 3, and the conductivity itself typically by 22%. Of 21 pairs of their samples that differ clearly, 15 are in the right order. A twelfth impurity gave no result. No oxide is in that check. It's much worse for dopants that give free carriers. For five in Si, 3C-SiC and GaN, the measured added resistivity is typically four times r²SCAN's, and can be far more, probably because the carriers' own scattering is left out. So these values aren't those of a crystal with that many free carriers. The change in the force constants is cut off beyond the nearest atoms, in every method alike. Against r²SCAN's own forces for a frozen sound wave, on ten dopants, that put the bonds' part of the scattering off by about 10% in the middle of the acoustic band, and by a typical factor of 1.5 (2.7 at worst) at the lowest frequencies tested, either way. Against published calculations of 12 defects, r²SCAN's added resistivity is within 40% for nine. For three shallow dopants it's about two to four times smaller than theirs, which we haven't explained."}, "results": {"r²SCAN": {"mean_conductivity_at_300_K_without_free_carriers_W_per_m_K": {"pure": 50.4, "1e17 per cm³": 50.3, "1e18 per cm³": 50.1, "1e19 per cm³": 48.2, "1e20 per cm³": 36.6, "1e21 per cm³": 16.8}, "defects_per_cm3_that_lower_it_by": {"a tenth": 2.6e+19, "half": 3.5e+20}, "with_1e20_defects_per_cm3": {"fall_at_300_K_percent": 27, "added_thermal_resistivity_at_300_K_m_K_per_kW": 7.5, "conductivity_at_300_K_with_part_of_the_scattering_W_per_m_K": {"the change of mass alone": 42.1, "the change of the bonds alone": 40.0}, "other_conductivities_W_per_m_K": {"at 200 K": {"pure": 81.8, "with_defects": 52.2}, "at 400 K": {"pure": 36.0, "with_defects": 28.4}, "at 600 K": {"pure": 22.3, "with_defects": 19.2}, "with boundaries that limit free paths to 20 nm, at 300 K": {"pure": 19.7, "with_defects": 15.7}, "with boundaries that limit free paths to 100 nm, at 300 K": {"pure": 32.9, "with_defects": 23.9}, "with boundaries that limit free paths to 1000 nm, at 300 K": {"pure": 44.2, "with_defects": 31.3}}, "below_which_half_of_the_heat_is_carried_by_relaxation_times_at_300_K": {"frequency_THz": {"pure": 6.9}, "free_path_nm": {"pure": 33}}, "mean_scattering_rates_of_phonons_at_300_K_per_ns": {"2 THz": {"by_the_defects": 1.1, "by_their_mass_alone": 0.5, "by_their_bonds_alone": 0.64, "in_the_pure_crystal": 55}, "3 THz": {"by_the_defects": 5.9, "by_their_mass_alone": 4.0, "by_their_bonds_alone": 2.7, "in_the_pure_crystal": 140}, "4 THz": {"by_the_defects": 31, "by_their_mass_alone": 28, "by_their_bonds_alone": 7.3, "in_the_pure_crystal": 300}, "6 THz": {"by_the_defects": 200, "by_their_mass_alone": 160, "by_their_bonds_alone": 90, "in_the_pure_crystal": 330}, "8 THz": {"by_the_defects": 140, "by_their_mass_alone": 35, "by_their_bonds_alone": 130, "in_the_pure_crystal": 370}, "12 THz": {"by_the_defects": 190, "by_their_mass_alone": 19, "by_their_bonds_alone": 190, "in_the_pure_crystal": 540}}}, "lowest_resonance": {"frequency_THz": 11}, "the_guest's_neighbours": [{"to": "6 O", "stretching_constant_eV_per_Å2": 7.0}], "Mg's_neighbours_in_the_pure_crystal": [{"to": "6 O", "distance_Å": 2.1, "stretching_constant_eV_per_Å2": 1.4}], "principal_stiffnesses_against_moving_that_atom_alone_eV_per_Å2": {"As": [35.9, 35.9, 35.9], "Mg in the pure crystal": [12.3, 12.3, 12.3]}}, "HSE06": {"mean_conductivity_at_300_K_without_free_carriers_W_per_m_K": {"pure": 51.2, "1e17 per cm³": 51.2, "1e18 per cm³": 51.0, "1e19 per cm³": 49.0, "1e20 per cm³": 37.2, "1e21 per cm³": 16.9}, "defects_per_cm3_that_lower_it_by": {"a tenth": 2.6e+19, "half": 3.5e+20}, "with_1e20_defects_per_cm3": {"fall_at_300_K_percent": 27, "added_thermal_resistivity_at_300_K_m_K_per_kW": 7.4, "conductivity_at_300_K_with_part_of_the_scattering_W_per_m_K": {"the change of mass alone": 42.8, "the change of the bonds alone": 40.6}, "other_conductivities_W_per_m_K": {"at 200 K": {"pure": 83.3, "with_defects": 53.0}, "at 400 K": {"pure": 36.7, "with_defects": 28.9}, "at 600 K": {"pure": 22.6, "with_defects": 19.5}, "with boundaries that limit free paths to 20 nm, at 300 K": {"pure": 19.8, "with_defects": 15.8}, "with boundaries that limit free paths to 100 nm, at 300 K": {"pure": 33.2, "with_defects": 24.0}, "with boundaries that limit free paths to 1000 nm, at 300 K": {"pure": 44.8, "with_defects": 31.7}}, "below_which_half_of_the_heat_is_carried_by_relaxation_times_at_300_K": {"frequency_THz": {"pure": 6.8}, "free_path_nm": {"pure": 34}}, "mean_scattering_rates_of_phonons_at_300_K_per_ns": {"2 THz": {"by_the_defects": 1.2, "by_their_mass_alone": 0.51, "by_their_bonds_alone": 0.76, "in_the_pure_crystal": 53}, "3 THz": {"by_the_defects": 6.6, "by_their_mass_alone": 4.1, "by_their_bonds_alone": 3.2, "in_the_pure_crystal": 130}, "4 THz": {"by_the_defects": 34, "by_their_mass_alone": 29, "by_their_bonds_alone": 8.4, "in_the_pure_crystal": 290}, "6 THz": {"by_the_defects": 200, "by_their_mass_alone": 160, "by_their_bonds_alone": 97, "in_the_pure_crystal": 330}, "8 THz": {"by_the_defects": 140, "by_their_mass_alone": 34, "by_their_bonds_alone": 120, "in_the_pure_crystal": 370}, "12 THz": {"by_the_defects": 190, "by_their_mass_alone": 20, "by_their_bonds_alone": 200, "in_the_pure_crystal": 540}}}, "lowest_resonance": {"frequency_THz": 10}, "the_guest's_neighbours": [{"to": "6 O"}], "Mg's_neighbours_in_the_pure_crystal": [{"to": "6 O", "distance_Å": 2.1, "stretching_constant_eV_per_Å2": 1.3}], "principal_stiffnesses_against_moving_that_atom_alone_eV_per_Å2": {"As": [37.6, 37.6, 37.6], "Mg in the pure crystal": [12.3, 12.3, 12.3]}}, "PBEsol": {"mean_conductivity_at_300_K_without_free_carriers_W_per_m_K": {"pure": 50.5, "1e17 per cm³": 50.5, "1e18 per cm³": 50.3, "1e19 per cm³": 48.2, "1e20 per cm³": 35.9, "1e21 per cm³": 15.9}, "defects_per_cm3_that_lower_it_by": {"a tenth": 2.4e+19, "half": 3.1e+20}, "with_1e20_defects_per_cm3": {"fall_at_300_K_percent": 29, "added_thermal_resistivity_at_300_K_m_K_per_kW": 8.1, "conductivity_at_300_K_with_part_of_the_scattering_W_per_m_K": {"the change of mass alone": 42.1, "the change of the bonds alone": 39.4}, "other_conductivities_W_per_m_K": {"at 200 K": {"pure": 81.1, "with_defects": 50.3}, "at 400 K": {"pure": 36.2, "with_defects": 28.0}, "at 600 K": {"pure": 22.3, "with_defects": 19.0}, "with boundaries that limit free paths to 20 nm, at 300 K": {"pure": 20.0, "with_defects": 15.8}, "with boundaries that limit free paths to 100 nm, at 300 K": {"pure": 33.5, "with_defects": 23.8}, "with boundaries that limit free paths to 1000 nm, at 300 K": {"pure": 44.8, "with_defects": 31.0}}, "below_which_half_of_the_heat_is_carried_by_relaxation_times_at_300_K": {"frequency_THz": {"pure": 6.9}, "free_path_nm": {"pure": 30}}, "mean_scattering_rates_of_phonons_at_300_K_per_ns": {"2 THz": {"by_the_defects": 1.2, "by_their_mass_alone": 0.56, "by_their_bonds_alone": 0.72, "in_the_pure_crystal": 55}, "3 THz": {"by_the_defects": 6.8, "by_their_mass_alone": 4.5, "by_their_bonds_alone": 2.9, "in_the_pure_crystal": 150}, "4 THz": {"by_the_defects": 38, "by_their_mass_alone": 34, "by_their_bonds_alone": 7.7, "in_the_pure_crystal": 290}, "6 THz": {"by_the_defects": 190, "by_their_mass_alone": 140, "by_their_bonds_alone": 91, "in_the_pure_crystal": 310}, "8 THz": {"by_the_defects": 140, "by_their_mass_alone": 30, "by_their_bonds_alone": 120, "in_the_pure_crystal": 350}, "12 THz": {"by_the_defects": 210, "by_their_mass_alone": 18, "by_their_bonds_alone": 210, "in_the_pure_crystal": 550}}}, "lowest_resonance": {"frequency_THz": 10}, "the_guest's_neighbours": [{"to": "6 O", "stretching_constant_eV_per_Å2": 6.0}], "Mg's_neighbours_in_the_pure_crystal": [{"to": "6 O", "distance_Å": 2.1, "stretching_constant_eV_per_Å2": 1.3}], "principal_stiffnesses_against_moving_that_atom_alone_eV_per_Å2": {"As": [33.9, 33.9, 33.9], "Mg in the pure crystal": [11.8, 11.8, 11.8]}}}, "structure": {"host": {"cell_in_Å": {"r²SCAN": {"a": 4.193}, "HSE06": {"a": 4.197}, "PBEsol": {"a": 4.208}}, "sites_in_r²SCAN": [["Mg", "4a", 0.0, 0.0, 0.0], ["O", "4b", 0.5, 0.5, 0.5]], "starting_structure": "a measured one from the Crystallography Open Database"}, "the_guest's_place_in_r²SCAN_as_fractions_of_the_cell": [0.0, 0.0, 0.0], "nearby_atoms_in_r²SCAN_in_Å_from_the_guest_with_x_along_a_and_y_in_the_plane_of_a_and_b": [["As", 0.0, 0.0, 0.0], ["O", 0.0, 0.0, 1.86], ["O", 0.0, 1.86, 0.0], ["O", -1.86, 0.0, 0.0], ["O", 1.86, 0.0, 0.0], ["O", 0.0, -1.86, 0.0], ["O", 0.0, 0.0, -1.86], ["Mg", 2.14, 2.14, 0.0], ["Mg", -2.14, -2.14, 0.0], ["Mg", -2.14, 0.0, -2.14], ["Mg", 0.0, 2.14, -2.14], ["Mg", 2.14, 0.0, 2.14], ["Mg", 0.0, -2.14, 2.14], ["Mg", 2.14, -2.14, 0.0], ["Mg", 0.0, -2.14, -2.14], ["Mg", 2.14, 0.0, -2.14], ["Mg", -2.14, 2.14, 0.0], ["Mg", -2.14, 0.0, 2.14], ["Mg", 0.0, 2.14, 2.14]]}, "notes": {"on all the methods": ["These values are for this defect alone, spread at random, with no clusters or precipitates. The higher concentrations may be far more than the crystal can dissolve.", "A charged defect comes with free carriers or with other defects that balance its charge, and their own scattering is left out, as is any heat that carriers conduct. For a shallow dopant, the free carriers can scatter more than the dopant does.", "The charge's pull on the ions is included only within the supercell. In 16 tests in r²SCAN, carrying it on to 11 Å by Coulomb's law typically raised the added resistivity by about 10% (from −4 to +21%), so it's probably a little low here, unless other charges screen that pull. The rates at the lowest frequencies typically rose by half, and at most nearly threefold, while some others fell. In 56 more tests it moved the lowest resonance by over 10% in about a tenth, and at most by a factor of two.", "Spin–orbit coupling is left out.", "In r²SCAN, the added resistivity at 1e20 per cm³ changes by 0.8% without the finest mesh of wavevectors, by relaxation times, and by 0.12% if the second neighbours' own force constants come from the strain alone.", "The pure crystal's own force constants and scattering rates were calculated once beforehand, in 138 core-hours, which the runs below leave out.", "VASP prints its BRMIX warning once in a charged cell's first, rough run, since that starts from neutral atoms' density. That one is harmless."]}, "run_times": ["r²SCAN relaxation in VASP, 3 runs (64 to 216 atoms): 400 to 1,701 s each on 32 vCPUs (AMD EPYC, Intel Xeon).", "r²SCAN relaxation in VASP (64 atoms): 41 s on 16 vCPUs (Intel Xeon).", "r²SCAN force constants in VASP (64 atoms): 444 s on 16 vCPUs (AMD EPYC).", "the change in the force constants, and the supercell's stability, 4 runs: 1 to 2 s each on 4 vCPUs (AMD EPYC).", "r²SCAN force constants in VASP (216 atoms): 3,478 s on 32 vCPUs (AMD EPYC).", "the T-matrix, and the Boltzmann equation in phono3py, 3 runs: 284 to 527 s each on 16 vCPUs (AMD EPYC).", "the scattering's phase shifts, for any resonances, 3 runs: 54 to 69 s each on 16 vCPUs (AMD EPYC).", "HSE06 relaxation in VASP (64 atoms): 149 s on 16 vCPUs (Intel Xeon).", "HSE06 force constants in VASP (64 atoms): 788 s on 16 vCPUs (AMD EPYC).", "PBEsol relaxation in VASP (64 atoms): 46 s on 16 vCPUs (AMD EPYC).", "PBEsol force constants in VASP (64 atoms): 132 s on 16 vCPUs (AMD EPYC)."]}